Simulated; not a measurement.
{"formula": "Au4In3", "space_group": "I4/mmm", "property": "electric field gradients and quadrupole couplings", "method": {"name": "r²SCAN", "program": "dft", "known_error": "These runs use's own PAW data, which differ from the ground state's."}, "notes": ["The gradients are for atoms at rest. Vzz is the tensor's principal value of largest size. A coupling is the size of eQVzz/h, for the isotope's tabulated quadrupole moment Q (Stone, IAEA, INDC(NDS)-0833, 2021). A site's number counts its element's sites in the structure's order.", "Spin–orbit coupling is left out, which can move the gradients at and beside Au and In. In our tests it moved some heavy elements' by next to nothing, and Bi's in Bi₂Se₃ by over half."], "caution": "Some of these results are doubtful; see the notes after them.", "values": {"sites": {"Au1": {"Vzz_1e21_V_per_m2": -11.2, "asymmetry": 0.0, "Vzz_axis": "along c (towards a neighbouring In)", "isotope": "197Au", "quadrupole_coupling_size_MHz": 148, "highest_NQR_line_MHz": 73.9}, "Au2": {"Vzz_1e21_V_per_m2": -22.6, "asymmetry": 0.0, "Vzz_axis": "along c (along its bonds to Au and In)", "isotope": "197Au", "quadrupole_coupling_size_MHz": 300, "highest_NQR_line_MHz": 150}, "In1": {"Vzz_1e21_V_per_m2": -9.59, "asymmetry": 0.0, "isotope": "115In", "quadrupole_coupling_size_MHz": 179, "highest_NQR_line_MHz": 29.8}, "In2": {"Vzz_1e21_V_per_m2": -16.3, "asymmetry": 0.0, "isotope": "115In", "quadrupole_coupling_size_MHz": 304, "highest_NQR_line_MHz": 50.7}}}, "structure": {"cell": {"a": 3.812, "c": 19.573}, "sites": [["Au", "4e", 0, 0, 0.1485], ["Au", "4e", 0, 0, 0.431], ["In", "2a", 0, 0, 0], ["In", "4e", 0, 0, 0.2942]], "relaxed_in": "r²SCAN", "starting_structure": "a calculated one from the Alexandria database"}, "ground_state": {"method": "r²SCAN", "program": "dft", "energy_above_hull_meV_per_atom": 65, "magnetic_order": "none"}, "notes_on_the_results": {"notes": ["By Löwdin's projections in the DFT code, Au1's d orbitals hold 9.67 electrons, and dxy + dx²−y² − (dxz + dyz)/2 − dz² is +0.03, with z along the axis of Vzz; Au2's d orbitals hold 9.70 electrons, and dxy + dx²−y² − (dxz + dyz)/2 − dz² is +0.05, with z along the axis of Vzz. These counts move charge from anions to cations, so they compare only between sites with like neighbours, and to about 0.03 electron. A positive imbalance makes Vzz more positive, but uneven p orbitals, which aren't counted, often outweigh it.", "The gradient at Au1 and Au2 is less sure than the known error says. Those of linear gold(I) were 11 to 38% too small, and those of square-planar gold(III) up to 1.9 mm/s off, most of all where the measured one is near zero.", "At In1 and In2, a coarser mesh of k-points may change the gradient by up to a quarter, or by 0.04 × 10²¹ V/m² where it is small."]}, "run_times": {"this_property": ["r²SCAN single point with electric field gradients (7 atoms, 2,700 k-points): 36 s on 4 vCPUs (Intel Xeon).", "r²SCAN single point with electric field gradients on a coarser k-mesh as a check (7 atoms, 1,600 k-points): 44 s on 4 vCPUs (Intel Xeon).", "r²SCAN single point (7 atoms, 675 k-points): 30 s on 4 vCPUs (Intel Xeon).", "Together these used 7.3 vCPU-minutes."]}}